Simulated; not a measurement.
{"fragment": "H2", "formula": "H2", "face": "Rh(100)", "about": "Part of a network of reactions for the thermal atomic layer deposition of Rh on itself. The slab was cut from the crystal at rev-vdW-DF2's lattice (a = 3.811 Å), and is 7.6 Å thick, with its lowest 60% of atoms held. In rev-vdW-DF2 its surface energy is 14% above that of the lowest face that was tried, (111). In rev-vdW-DF2's tests of this slab with Cl, CO and an adatom, a finer k-mesh than the energies' moved an energy of adsorption by up to 0.01 eV (0.6%), a wider cell (where the site was the same) by 0.007 eV (0.4%), and more held layers by 0.02 eV (1.1%), where the percentages are of those energies' mean size.", "method": "Plane-wave PAW DFT. rev-vdW-DF2 made the structures and vibrations, from starts that learned potentials proposed, and r²SCAN+rVV10, optB88-vdW and RPBE are single points on those structures. optB88-vdW is close kin to rev-vdW-DF2, so their agreement shows little, and RPBE has no dispersion, so it binds large fragments too weakly. A star marks what is adsorbed. Each fragment is alone in its cell on a clean face, where a film that grows is crowded and rough. Energies are electronic, with no zero-point energy unless they say so. The slab is Rh80, with its lowest 48 atoms held, in a cell of 1.16 nm² by 22.5 Å, with a dipole correction. Its k-mesh is 2×2 shifted for structures and 3×3 for energies, which are extrapolated from a Gaussian smearing of 0.2 eV. Each energy had a search for lower electronic states. rev-vdW-DF2's also tested for a magnet, and the other methods have spin only where it found one. Free molecules and solids were relaxed in rev-vdW-DF2 too, in cells and meshes of their own, and each method has one cutoff for them and the slab. Atoms count as bonded within 1.22 times the sum of their covalent radii plus 0.1 Å, and hollows of different stacking aren't told apart. Wavenumbers are with the slab held still, so by the reduced mass the stretch of a bond to one of its atoms is too low, by up to about half where that atom is much the lighter.", "search": "The learned potential PET-MAD relaxed 40 starts, which were made by bringing the free molecule down onto the face, so a form that lies behind a barrier isn't among them. It then tried 16 changes to the lowest. Another learned potential relaxed 48 more starts. DFT relaxed 5 of the proposed structures.", "known_errors": ["Against 9 binding energies of H, O and small molecules on Ru, Rh and Ir, derived from measurements, the mean absolute error was 0.33 eV (29% of the mean size) in rev-vdW-DF2, 0.49 (43%) in r²SCAN+rVV10, 0.33 (29%) in optB88-vdW and 0.29 (25%) in RPBE. In rev-vdW-DF2, all of them were too strong. RPBE's error is mostly that of NH₃ and two alkanes, which it binds too weakly or not at all. In rev-vdW-DF2, 7 differences between them of over 0.2 eV (0.61 on average) were 25% off, and 100% had the right sign. So rev-vdW-DF2 missed our pass mark (0.2 eV and 25%, with differences under 50% off and 85% right in sign). Trends between faces are barely tested. No measured case had a halogen, a precursor or a large ligand, or was on Mo or a compound.", "A random 75 early fragments were searched again, about three times as hard and from another seed. In rev-vdW-DF2 that found a state over 0.1 eV lower (3% of a mean formation energy) in 6 of them, by at most 0.8 eV. The larger ones among them had had about 50 to 65 starts on PET-MAD, where later ones have 112."], "first_starts_that_became_something_else_on_PET-MAD": {"2 H*": 29}, "adsorption_energy_eV": {"reaction": "H2(g) → H2*", "rev-vdW-DF2": -0.05, "r²SCAN+rVV10": -0.08, "optB88-vdW": -0.07, "RPBE": 0.05, "range": "0.13 eV, of values near zero (0.03 eV without RPBE)", "signs": "differ, but only by RPBE's"}, "desorption": {"about": "Whole, by detailed balance with an ideal gas, assuming that every collision sticks with no barrier, on 15 sites a nm². It may react sooner. The adsorbate's atoms vibrate harmonically on a rigid slab, with imaginary modes and those under 50 cm⁻¹ raised to that, which understates the entropy of what is loosely bound.", "°C": [200, 300, 400], "rev-vdW-DF2_zero_point_change_on_adsorbing_eV": 0.02, "free_energy_of_adsorption_at_10_Pa_eV": {"rev-vdW-DF2": [0.61, 0.74, 0.87], "r²SCAN+rVV10": [0.58, 0.71, 0.84], "optB88-vdW": [0.6, 0.73, 0.85]}, "log10_rate_constant_per_s": {"rev-vdW-DF2": [11.3, 11.2, 11.2], "r²SCAN+rVV10": [11.0, 11.0, 11.0], "optB88-vdW": [11.1, 11.1, 11.1], "range": [0.3, 0.2, 0.2]}, "unbound_at_this_structure_or_too_weakly_bound_for_a_rate_in": ["RPBE"]}, "in_rev-vdW-DF2": {"bonded": "no bond to the slab", "bonds_to_the_slab_Å": "none, and the nearest contact is 2.55 Å", "own_bonds_Å": {"H1–H2": 0.76}, "bader_charge_e": -0.02, "bader_charges_e": {"H1": -0.03, "H2": 0.01}, "work_function_eV": {"clean": 5.37, "with_it": 5.3}, "largest_move_of_a_slab_atom_Å": 0.01, "wavenumbers_cm-1": "58 66 86 130 143 4128", "structure_Å": "H1 0.00 0.00 2.56; H2 0.01 0.00 3.32"}, "doubts": ["Some of these results are doubtful; see the notes after them."], "notes_on_the_results": {"doubts": ["In DFT 4 of its 5 starts didn't stay whole, and the lowest of those became 2 H*, so this minimum may be a high and short-lived one, whose energy is no guide to how strongly the face binds it."]}, "run_times": ["a search for a fragment's poses with the learned potential PET-MAD (82 atoms): 348 s on 16 vCPUs (Intel Xeon).", "relaxations with a learned potential, and not DFT (82 atoms): 5 s on one shared H100.", "rev-vdW-DF2 relaxation of a slab, 6 runs (80 to 82 atoms): 67 to 1,110 s each on 16 vCPUs (AMD EPYC, Intel Xeon).", "rev-vdW-DF2 single point on a slab, with a search for lower electronic states, 3 runs (80 to 82 atoms): 26 to 707 s each on 16 vCPUs (AMD EPYC, Intel Xeon).", "r²SCAN+rVV10 single point on a slab, with a search for lower electronic states, 2 runs (80 to 82 atoms): 231 to 309 s each on 16 vCPUs (AMD EPYC, Intel Xeon).", "optB88-vdW single point on a slab, with a search for lower electronic states, 2 runs (80 to 82 atoms): 59 to 98 s each on 16 vCPUs (AMD EPYC, Intel Xeon).", "RPBE single point on a slab, with a search for lower electronic states, 2 runs (80 to 82 atoms): 41 to 47 s each on 16 vCPUs (AMD EPYC, Intel Xeon).", "rev-vdW-DF2 force constants of an adsorbate by finite differences in the DFT code (82 atoms): 221 s on 16 vCPUs (AMD EPYC)."]}